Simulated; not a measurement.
{"formula": "BaYCuSe3", "space_group": "Cmcm", "property": "point defect", "of": {"defect": "Se vacancy", "site": ["Se", "8f", 0, 0.3648, 0.5616]}, "method": {"name": "DD-RSH-CAM supercell at one k-point, with the atoms held where r²SCAN+rVV10 left them after a search in PBEsol, and corrected for its size", "program": "VASP 6.6.1, with our DFT code for the band gap and the permittivities, and pydefect 0.10.1 for the correction", "known_error": "Seven anion vacancies' levels were 0.2 eV from measured ones on average."}, "notes": ["Charges from +2 to 0 were calculated, in a supercell of 60 atoms whose images lie 10.6 Å apart. There, at one mean-value k-point, away from Γ, VASP relaxed seven defect structures with PBEsol, and then, with r²SCAN+rVV10, the best at each charge that the defect held. A relaxation stops, often at its first step in the second functional, once it is predicted to gain under 4 meV more in the first or 8 meV in the second, and that gain is counted. One that runs out of steps may have up to 50 meV left. The size correction (after Kumagai and Oba) uses a static permittivity of 12.4 to 15.9 by axis. Of two sites it is on the one that is lowest at a charge of +2, by 0.38 eV in PBEsol. Its other charges were started only there, and on another site its levels may differ.", "The remaining notes are on the crystal's structure and ground state.", "r²SCAN+rVV10 puts Cu's and Ag's filled d levels too high, so such a compound's gap is typically 0.6 to 1.1 eV too narrow, and can close."], "caution": "Some of these results are doubtful; see the notes after them.", "values": {"host_band_gap_eV": 2.17, "stable_charges": [2, 1, 0], "further_charges_may_be_stable": true, "transition_levels": [{"charges": "+2/+1", "above_valence_band_eV": 1.3, "below_conduction_band_eV": 0.87}, {"charges": "+1/0", "above_valence_band_eV": 1.73, "below_conduction_band_eV": 0.44}]}, "structure": {"cell": {"a": 4.148, "b": 13.908, "c": 10.591}, "sites": [["Ba", "4c", 0, 0.2538, 0.25], ["Y", "4a", 0, 0, 0], ["Cu", "4c", 0, 0.533, 0.25], ["Se", "4c", 0, 0.9321, 0.25], ["Se", "8f", 0, 0.3648, 0.5616]], "relaxed_in": "r²SCAN+rVV10", "starting_structure": "a calculated one from the Materials Project"}, "ground_state": {"method": "r²SCAN+rVV10", "program": "our DFT code", "energy_above_hull_meV_per_atom": 0, "magnetic_order": "none"}, "notes_on_the_results": {"notes": ["VASP then ran DD-RSH-CAM on three of the defect's structures and on the perfect cell, with the atoms held. Those are the states that were stable in r²SCAN or might become so, and the hybrid hasn't tested any other charge. The valence-band top is the perfect cell's highest level, moved by r²SCAN's step from its k-point to the true top, and the gap of 2.2 eV is DD-RSH-CAM's by our DFT code. DD-RSH-CAM's share of exact exchange falls from 100% at short range to 15% at long range, which is the inverse of the crystal's electronic permittivity, and is half way between at 0.4 Å. In our tests DD-RSH-CAM gives Cu₂O its measured gap, but makes those of CuCl, CuBr and CuI 0.5 to 0.8 eV too wide.", "As the Fermi level rises through the gap, the defect's charge goes from +2 to +1, then 0. (+2/+1) lies 1.30 eV above the valence-band top and 0.87 eV below the conduction-band bottom. (+1/0) lies 1.73 eV above the valence-band top and 0.44 eV below the conduction-band bottom. No negative state was found to be stable in the gap.", "Counting from the valence-band top, the study from r²SCAN+rVV10's energies, in HSE06's gap of 1.8 eV, has (+2/+1) at 0.91 eV; (+1/0) at 1.15 eV. That puts (+2/+1) 0.86 eV and (+1/0) 0.62 eV below HSE06's conduction-band bottom.", "At a charge of +2, its nearest Cu (at first 2.45 Å away) moves about 0.55 Å outwards, and its 2 nearest Y (at first 2.87 Å away) move about 0.3 Å outwards. At a charge of +1, with one unpaired electron and 60% of the atoms' spin on two Y and one Cu, its nearest Cu (at first 2.45 Å away) moves by under 0.05 Å on average, and its 2 nearest Y (at first 2.87 Å away) move about 0.1 Å outwards. At a charge of 0, its nearest Cu (at first 2.45 Å away) moves about 0.6 Å inwards, and its 2 nearest Y (at first 2.87 Å away) move by under 0.05 Å on average.", "No run was made at a negative charge, since the search stops where PBEsol shows no level of the defect's own for more electrons, so such a state isn't ruled out."]}, "run_times": {"this_property": ["Our DFT code, r²SCAN DFPT permittivity and Born charges with their ground state (12 atoms, 96 k-points, further k-points of its own for the field's response): 43 s on 16 vCPUs (AMD EPYC).", "Our DFT code, RPA@r²SCAN dielectric matrix at one q-point with its ground state (12 atoms, 3 k-points, 1,274 empty bands, 150 eV screening cutoff): 39 s on 16 vCPUs (AMD EPYC).", "Our DFT code, DD-RSH-CAM single point (12 atoms, 81 k-points): 3.8 min on 16 vCPUs (AMD EPYC).", "Our DFT code, DD-RSH-CAM's screened stand-in single point with band energies (12 atoms, 81 k-points, bands at 2 k-points): 3.6 min on 16 vCPUs (AMD EPYC).", "Our DFT code, r²SCAN single point, 2 runs (12 atoms): 16 s (144 k-points) and 19 s (48 k-points) on 4 vCPUs (AMD EPYC).", "Our DFT code, r²SCAN single point with band energies, 2 runs (12 atoms, 48 k-points): 17 s (bands at 8 k-points) and 29 s (bands at 52 k-points) on 4 vCPUs (AMD EPYC).", "Our DFT code, HSE06 single point with band energies (12 atoms, 81 k-points, bands at 2 k-points): 4.0 min on 16 vCPUs (AMD EPYC).", "Our DFT code, r²SCAN single point with band energies (12 atoms, 96 k-points, bands at 4 k-points): 18 s on 4 vCPUs (AMD EPYC).", "Our DFT code, r²SCAN DFPT Γ-point phonons, permittivity and Born charges with their ground state (12 atoms, 96 k-points, further k-points of its own for the field's response): 79 s on 16 vCPUs (AMD EPYC).", "pydefect, finite-size charge corrections, 9 runs: 2 to 3 s each on 4 vCPUs (AMD EPYC), summing to 22 s.", "Its runs, timed or not, include those on the perfect crystal, and the semilocal search for the defect's structures."]}}